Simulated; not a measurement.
{"material": "monolayer phosphorene on AuIn₂(111)", "family": "contacts to monolayer semiconductors", "design": {"channel": "phosphorene", "contact": "AuIn2", "face": null}, "system": "monolayer phosphorene on AuIn₂(111)", "channel": "phosphorene", "contact": "AuIn₂", "contact_structure": "fluorite", "contact_face": "(111)", "method": "One unstrained sheet on a slab of the contact, relaxed in r²SCAN+rVV10 by our DFT code, with 0.1 eV of Gaussian smearing, from a structure that the learned potential PET-MAD had chosen and relaxed. The free sheet's HSE06 band edges, with spin–orbit shifts from r²SCAN in VASP, are placed by the electrostatic potential at the sheet's innermost atoms. The values are the cells' weighted mean.", "check_against_measurements": {"summary": "Against published spectra of 18 monolayers on clean conductors (such as those of Bruix et al.), hole barriers were 0.20 eV off (root mean square, and 0.64 at worst), and the change from one channel to another 0.13 eV off, while three monolayer transistors' electron barriers (Xing et al. and Liu et al.) were 0.16 to 0.63 eV under the calculated ones. The change from one contact to another is much less sure: in those spectra it was 0.23 eV off, no better than predicting no change (0.20), and in devices, mostly of thicker flakes that were calculated as one sheet, it was 0.34 eV off against 0.42, a gain that rests on one laboratory's series, with only 5 of 14 large calculated changes measured at half their size or more. One more measured contact gave no result, as its relaxation didn't settle. A later comparison, with one spectrum each of MoSSe, WSSe, PtTe₂, phosphorene, arsenene and PbI₂ (such as that of Sakano et al.), was worse: their hole barriers were 0.38 eV off (0.73 for phosphorene), and a change of channel 0.41 eV, against 0.73 for predicting none. Beyond those, only the dichalcogenides of Mo and W, PtSe₂, InSe and GaSe were compared. The other properties, the metallic compounds and most of the other contacts weren't.", "properties": {"electron barrier": {"bar": "missed, with an error of 0.23 eV in a change of contact in spectra, against 0.20 for predicting no change, though it met the bar in devices and, over all the spectra, for a change of channel", "least_change_taken_as_resolved": "0.45 eV"}, "hole barrier": {"bar": "missed, with an error of 0.23 eV in a change of contact in spectra, against 0.20 for predicting no change, though it met the bar in devices and, over all the spectra, for a change of channel", "least_change_taken_as_resolved": "0.45 eV"}}, "failed": {"a barrier's change between two contacts, against spectra": "an error in a change of 0.23 eV, against a bar of 0.40 and 0.20 for predicting no change, though it beat that against devices"}}, "limits": "This is an ideal, clean and static contact to an undoped sheet, unlike a metal that is evaporated straight onto one. The free sheet's edges are moved rigidly, which leaves out the contact's screening of the gap and the mixing of their states. Barriers read from transistors can be far lower. Only pure Fe, Co and Ni have spin, and no charge density wave is looked for, though a contact's free top layer can relax into one. The sheet can shift one thin slab's work function by up to about 0.3 eV.", "definitions": "The electron barrier is the sheet's conduction edge less the Fermi level, and the hole barrier the Fermi level less its valence edge. The spacing is between the two facing planes of atoms. The work of separation parts the two without letting either relax.", "free_sheet": {"structure": "black phosphorus", "lattice_A": [3.287, 4.587], "ionisation_energy_eV": 5.432, "electron_affinity_eV": 3.915}, "values": {"electron_barrier_eV": 0.343, "hole_barrier_eV": 1.174, "work_function_of_slab_underside_eV": 4.234, "vacuum_level_change_on_adding_sheet_eV": 0.187, "rigid_work_of_separation_J_per_m2": 0.589, "spacing_between_outer_planes_A": 2.731}, "cells": [{"contact_thickness": "9 planes", "contact_strains": [0.0277, -0.0064], "area_A2": 75.37, "weight": 0.5, "values": {"electron_barrier_eV": 0.351, "hole_barrier_eV": 1.167, "work_function_of_slab_underside_eV": 4.218, "vacuum_level_change_on_adding_sheet_eV": 0.215, "rigid_work_of_separation_J_per_m2": 0.588, "spacing_between_outer_planes_A": 2.731}, "largest_force_eV_per_A": 0.014, "structure_from_learned_potential": {"cell_A": [[0.0, 4.587, 0.0], [-16.433, 0.0, 0.0], [0.0, 0.0, 28.091]], "symbols": ["P", "P", "P", "P", "P", "P", "P", "P", "P", "P", "P", "P", "P", "P", "P", "P", "P", "P", "P", "P", "In", "In", "In", "In", "Au", "Au", "Au", "Au", "In", "In", "In", "In", "In", "In", "In", "In", "Au", "Au", "Au", "Au", "In", "In", "In", "In", "In", "In", "In", "In", "Au", "Au", "Au", "Au", "In", "In", "In", "In"], "positions_A": [[-13.392, 0.41, 21.091], [-11.74, 1.844, 21.053], [-11.77, 2.747, 18.96], [-13.412, 4.227, 18.967], [-10.104, 0.39, 21.053], [-8.459, 1.859, 21.089], [-8.465, 2.641, 18.978], [-10.073, 4.172, 18.926], [-6.801, 0.422, 21.053], [-5.171, 1.877, 21.03], [-5.133, 2.747, 18.921], [-6.856, 4.167, 18.932], [-3.519, 0.434, 21.071], [-1.877, 1.904, 21.076], [-1.901, 2.684, 18.95], [-3.492, 4.234, 18.956], [-0.236, 0.456, 21.065], [1.412, 1.897, 21.066], [1.432, 2.676, 18.948], [-0.226, 4.132, 18.976], [-12.243, 2.251, 16.264], [-8.161, 0.041, 16.307], [-4.141, 2.248, 16.281], [0.008, 0.046, 16.261], [-9.533, 2.311, 15.379], [-5.452, -0.018, 15.349], [-1.384, 2.314, 15.412], [-13.681, -0.019, 15.435], [-10.956, 0.0, 14.516], [-6.847, 2.293, 14.516], [-2.739, 0.0, 14.516], [-15.064, 2.293, 14.516], [-13.694, 4.586, 12.562], [-9.586, 2.293, 12.562], [-5.478, 4.586, 12.562], [-1.369, 2.293, 12.562], [-10.956, 0.0, 11.658], [-6.847, 2.293, 11.658], [-2.739, 0.0, 11.658], [-15.064, 2.293, 11.658], [-12.325, 2.293, 10.695], [-8.217, 0.0, 10.695], [-4.108, 2.293, 10.695], [0.0, 0.0, 10.695], [-15.064, 2.293, 8.782], [-10.956, 4.586, 8.782], [-6.847, 2.293, 8.782], [-2.739, 0.0, 8.782], [-12.325, 2.293, 7.818], [-8.217, 0.0, 7.818], [-4.108, 2.293, 7.818], [0.0, 0.0, 7.818], [-13.694, 4.586, 7.0], [-9.586, 2.293, 7.0], [-5.478, 4.586, 7.0], [-1.369, 2.293, 7.0]]}, "structure_after_dft": {"cell_A": [[0.0, 4.587, 0.0], [-16.433, 0.0, 0.0], [0.0, 0.0, 28.091]], "symbols": ["P", "P", "P", "P", "P", "P", "P", "P", "P", "P", "P", "P", "P", "P", "P", "P", "P", "P", "P", "P", "In", "In", "In", "In", "Au", "Au", "Au", "Au", "In", "In", "In", "In", "In", "In", "In", "In", "Au", "Au", "Au", "Au", "In", "In", "In", "In", "In", "In", "In", "In", "Au", "Au", "Au", "Au", "In", "In", "In", "In"], "positions_A": [[-13.382, 0.4, 21.11], [-11.736, 1.857, 21.099], [-11.746, 2.728, 18.971], [-13.4, 4.202, 18.968], [-10.09, 0.399, 21.07], [-8.454, 1.882, 21.109], [-8.447, 2.692, 18.976], [-10.075, 4.205, 18.931], [-6.794, 0.426, 21.083], [-5.162, 1.896, 21.095], [-5.14, 2.746, 18.953], [-6.828, 4.217, 18.939], [-3.514, 0.434, 21.101], [-1.864, 1.909, 21.1], [-1.892, 2.68, 18.955], [-3.491, 4.23, 18.968], [-0.233, 0.44, 21.12], [1.42, 1.891, 21.088], [1.434, 2.659, 18.951], [-0.218, 4.135, 18.989], [-12.263, 2.26, 16.218], [-8.17, 0.032, 16.243], [-4.115, 2.258, 16.235], [0.014, 0.036, 16.221], [-9.545, 2.303, 15.364], [-5.449, -0.009, 15.344], [-1.361, 2.307, 15.39], [-13.675, -0.014, 15.41], [-10.956, 0.0, 14.526], [-6.847, 2.293, 14.526], [-2.739, 0.0, 14.526], [-15.064, 2.293, 14.526], [-13.694, 4.586, 12.55], [-9.586, 2.293, 12.55], [-5.478, 4.586, 12.55], [-1.369, 2.293, 12.55], [-10.956, 0.0, 11.67], [-6.847, 2.293, 11.67], [-2.739, 0.0, 11.67], [-15.064, 2.293, 11.67], [-12.325, 2.293, 10.683], [-8.217, 0.0, 10.683], [-4.108, 2.293, 10.683], [0.0, 0.0, 10.683], [-15.064, 2.293, 8.797], [-10.956, 4.586, 8.797], [-6.847, 2.293, 8.797], [-2.739, 0.0, 8.797], [-12.325, 2.293, 7.876], [-8.217, 0.0, 7.876], [-4.108, 2.293, 7.876], [0.0, 0.0, 7.876], [-13.694, 4.586, 6.944], [-9.586, 2.293, 6.944], [-5.478, 4.586, 6.944], [-1.369, 2.293, 6.944]]}}, {"contact_thickness": "12 planes", "contact_strains": [0.0277, -0.0064], "area_A2": 75.37, "weight": 0.5, "values": {"electron_barrier_eV": 0.336, "hole_barrier_eV": 1.181, "work_function_of_slab_underside_eV": 4.251, "vacuum_level_change_on_adding_sheet_eV": 0.159, "rigid_work_of_separation_J_per_m2": 0.591, "spacing_between_outer_planes_A": 2.731}, "largest_force_eV_per_A": 0.018, "structure_from_learned_potential": {"cell_A": [[0.0, 4.587, 0.0], [-16.433, 0.0, 0.0], [0.0, 0.0, 31.852]], "symbols": ["P", "P", "P", "P", "P", "P", "P", "P", "P", "P", "P", "P", "P", "P", "P", "P", "P", "P", "P", "P", "In", "In", "In", "In", "Au", "Au", "Au", "Au", "In", "In", "In", "In", "In", "In", "In", "In", "Au", "Au", "Au", "Au", "In", "In", "In", "In", "In", "In", "In", "In", "Au", "Au", "Au", "Au", "In", "In", "In", "In", "In", "In", "In", "In", "Au", "Au", "Au", "Au", "In", "In", "In", "In"], "positions_A": [[-13.39, 0.408, 24.852], [-11.739, 1.842, 24.813], [-11.769, 2.745, 22.72], [-13.411, 4.226, 22.728], [-10.103, 0.388, 24.814], [-8.457, 1.857, 24.849], [-8.464, 2.639, 22.739], [-10.071, 4.17, 22.686], [-6.799, 0.42, 24.813], [-5.17, 1.875, 24.79], [-5.131, 2.745, 22.68], [-6.855, 4.165, 22.692], [-3.517, 0.432, 24.832], [-1.876, 1.902, 24.836], [-1.9, 2.682, 22.71], [-3.49, 4.233, 22.717], [-0.234, 0.454, 24.825], [1.414, 1.895, 24.827], [1.433, 2.674, 22.708], [-0.224, 4.13, 22.736], [-12.244, 2.252, 20.028], [-8.162, 0.04, 20.072], [-4.14, 2.25, 20.044], [0.009, 0.044, 20.026], [-9.534, 2.31, 19.143], [-5.452, -0.016, 19.114], [-1.383, 2.313, 19.177], [-13.681, -0.018, 19.199], [-10.956, 0.0, 18.296], [-6.847, 2.293, 18.296], [-2.739, 0.0, 18.296], [-15.064, 2.293, 18.296], [-13.694, 4.586, 16.323], [-9.586, 2.293, 16.323], [-5.478, 4.586, 16.323], [-1.369, 2.293, 16.323], [-10.956, 0.0, 15.45], [-6.847, 2.293, 15.45], [-2.739, 0.0, 15.45], [-15.064, 2.293, 15.45], [-12.325, 2.293, 14.475], [-8.217, 0.0, 14.475], [-4.108, 2.293, 14.475], [0.0, 0.0, 14.475], [-15.064, 2.293, 12.602], [-10.956, 4.586, 12.602], [-6.847, 2.293, 12.602], [-2.739, 0.0, 12.602], [-12.325, 2.293, 11.642], [-8.217, 0.0, 11.642], [-4.108, 2.293, 11.642], [0.0, 0.0, 11.642], [-13.694, 4.586, 10.71], [-9.586, 2.293, 10.71], [-5.478, 4.586, 10.71], [-1.369, 2.293, 10.71], [0.0, 4.586, 8.784], [-12.325, 2.293, 8.784], [-8.217, 4.586, 8.784], [-4.108, 2.293, 8.784], [-13.694, 4.586, 7.824], [-9.586, 2.293, 7.824], [-5.478, 4.586, 7.824], [-1.369, 2.293, 7.824], [-15.064, 2.293, 7.0], [-10.956, 4.586, 7.0], [-6.847, 2.293, 7.0], [-2.739, 0.0, 7.0]]}, "structure_after_dft": {"cell_A": [[0.0, 4.587, 0.0], [-16.433, 0.0, 0.0], [0.0, 0.0, 31.852]], "symbols": ["P", "P", "P", "P", "P", "P", "P", "P", "P", "P", "P", "P", "P", "P", "P", "P", "P", "P", "P", "P", "In", "In", "In", "In", "Au", "Au", "Au", "Au", "In", "In", "In", "In", "In", "In", "In", "In", "Au", "Au", "Au", "Au", "In", "In", "In", "In", "In", "In", "In", "In", "Au", "Au", "Au", "Au", "In", "In", "In", "In", "In", "In", "In", "In", "Au", "Au", "Au", "Au", "In", "In", "In", "In"], "positions_A": [[-13.381, 0.398, 24.871], [-11.736, 1.855, 24.853], [-11.746, 2.729, 22.726], [-13.396, 4.203, 22.727], [-10.088, 0.399, 24.824], [-8.453, 1.883, 24.864], [-8.447, 2.69, 22.729], [-10.076, 4.202, 22.684], [-6.795, 0.428, 24.834], [-5.16, 1.895, 24.839], [-5.14, 2.747, 22.697], [-6.83, 4.214, 22.689], [-3.514, 0.432, 24.849], [-1.865, 1.907, 24.854], [-1.89, 2.68, 22.71], [-3.49, 4.227, 22.716], [-0.232, 0.44, 24.866], [1.421, 1.89, 24.841], [1.437, 2.661, 22.704], [-0.216, 4.132, 22.74], [-12.269, 2.266, 19.976], [-8.183, 0.022, 19.995], [-4.129, 2.267, 19.98], [0.01, 0.03, 19.974], [-9.553, 2.295, 19.107], [-5.457, -0.0, 19.086], [-1.366, 2.3, 19.133], [-13.679, -0.008, 19.152], [-10.956, 0.0, 18.277], [-6.847, 2.293, 18.277], [-2.739, 0.0, 18.277], [-15.064, 2.293, 18.277], [-13.694, 4.586, 16.298], [-9.586, 2.293, 16.298], [-5.478, 4.586, 16.298], [-1.369, 2.293, 16.298], [-10.956, 0.0, 15.431], [-6.847, 2.293, 15.431], [-2.739, 0.0, 15.431], [-15.064, 2.293, 15.431], [-12.325, 2.293, 14.493], [-8.217, 0.0, 14.493], [-4.108, 2.293, 14.493], [0.0, 0.0, 14.493], [-15.064, 2.293, 12.594], [-10.956, 4.586, 12.594], [-6.847, 2.293, 12.594], [-2.739, 0.0, 12.594], [-12.325, 2.293, 11.677], [-8.217, 0.0, 11.677], [-4.108, 2.293, 11.677], [0.0, 0.0, 11.677], [-13.694, 4.586, 10.721], [-9.586, 2.293, 10.721], [-5.478, 4.586, 10.721], [-1.369, 2.293, 10.721], [0.0, 4.586, 8.822], [-12.325, 2.293, 8.822], [-8.217, 4.586, 8.822], [-4.108, 2.293, 8.822], [-13.694, 4.586, 7.905], [-9.586, 2.293, 7.905], [-5.478, 4.586, 7.905], [-1.369, 2.293, 7.905], [-15.064, 2.293, 6.98], [-10.956, 4.586, 6.98], [-6.847, 2.293, 6.98], [-2.739, 0.0, 6.98]]}}], "notes_on_the_results": {"notes": ["in the slab's own method the sheet's conduction edge lies at +0.08 eV from the Fermi level, so with 0.1 eV of smearing electrons enter that band and hold the Fermi level there; the electron barrier uses HSE06's edge with its spin–orbit shift, which lies at +0.26 eV from that one"]}, "run_times": ["starting structure from the learned potential PET-MAD, 2 runs (56 to 68 atoms): 35 to 36 s each on 16 vCPUs (AMD EPYC).", "r²SCAN+rVV10 relaxation in our DFT code, 2 runs (56 to 68 atoms): 269 to 540 s each on 16 vCPUs (AMD EPYC, Intel Xeon).", "r²SCAN+rVV10 single point in our DFT code (56 atoms): 125 s on 16 vCPUs (AMD EPYC).", "r²SCAN+rVV10 single points on the whole and its two parts in our DFT code (56 atoms): 100 s on 16 vCPUs (AMD EPYC).", "r²SCAN+rVV10 single point in our DFT code (68 atoms): 80 s on 60 vCPUs (AMD EPYC).", "r²SCAN+rVV10 single points on the whole and its two parts in our DFT code (68 atoms): 351 s on 16 vCPUs (Intel Xeon)."]}